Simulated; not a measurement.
{"formula": "Si2ON2", "space_group": "Cmc2_1", "property": "a dopant's or impurity's charge states, levels and formation energy", "of": {"defect": "Pb on Si's site"}, "series": ["Guests on Si's site in Si2ON2 (Cmc2_1)", "Pb on Si's site in different crystals"], "results": {"r²SCAN": {"method": {"name": "r²SCAN supercell at one k-point, searched from several starting structures in PBEsol, corrected for its size, and set against HSE06's band edges, with the energies of the states that are stable or nearly so from a larger supercell of 160 atoms", "program": "VASP 6.6.1 for the supercells and the alignment of the band edges, and our DFT code for the host's permittivities, gap in HSE06 and competing phases, with our own scripts for the search, the relaxations and the size correction", "known_error": "As it's run here, against 16 measured levels of s and p elements on a site (12 in Si or Ge), this method was 0.09 eV off on average, or 7% of the gap (34% at worst), where guessing mid-gap is 31% off. That passed our mark. It gave no value for 2 more. The tests of the method as it's run here weren't blind: the calculation, and our rules for which values count, were refined after results on those cases had been seen, though nothing was fitted to them. Localised holes have come out as much as 0.8 eV too deep, which for Zn in Ga₂O₃ was 108% of the measured depth. Formation energies were checked only for 8 interstitial 3d metals in Si, and were 0.43 eV (16%) from measured ones on average, and mostly too low.", "formation_energies": "They are VASP's, all lowered by 0.09 eV, which is our DFT code's difference from it on single points at a charge of 0, each with its own elements. That is because VASP's PAW files here are lighter."}, "values": {"host_band_gap_in_HSE06_eV": 6.62, "stable_charges": [1, 0, -2, -4], "further_charges_may_be_stable": true, "transition_levels": [{"charges": "+1/0", "rests_on": "the carrier's orbital in the distorted cell without it, which avoids self-interaction", "above_valence_band_eV": 0.42, "below_conduction_band_eV": 6.19, "kind": "hole localised at the defect"}, {"charges": "0/-2", "above_valence_band_eV": 3.74, "below_conduction_band_eV": 2.88}, {"charges": "-2/-4", "above_valence_band_eV": 6.47, "below_conduction_band_eV": 0.15}], "formation_energy_with_fermi_level_at_valence_band_top_eV": {"+1": 5.22, "0": 5.64, "-1": 9.43, "-2": 13.12, "-3": 19.74, "-4": 26.05}, "formation_energy_with_fermi_level_in_mid_gap_eV": 5.64, "growth_for_these_energies": {"favours_the_defect": "most", "chemical_potentials_from_elements_at_0_K_eV": {"Pb": 0.0, "Si": -1.69}, "in_equilibrium_with": ["N₂ gas at 1000 K and 1 bar", "elemental Pb", "solid SiO₂ from the Materials Project"]}, "unpaired_electrons": {"+1": 1, "0": 0, "-2": 0, "-4": 0}, "capture_of_a_carrier": {"charge_before": -2, "captures": "hole", "zero_phonon_line_eV": 3.69, "relaxation_energy_eV": 1.49, "mean_phonon_energy_meV": 39, "huang_rhys_factor": null, "classical_barrier_to_nonradiative_capture_eV": 0.81, "emission_peak_if_radiative_eV": 2.2, "emission_width_at_300_K_eV": 0.71}}, "bader_charges": {"method": "Bader's partition of r²SCAN's density in our DFT code, on VASP's structures and spins, in units of e. They are usually much smaller than formal charges.", "by_the_cell's_charge": {"0": {"guest": 1.91, "atom_that_it_replaces": 3.26, "nearest_neighbours": [{"element": "O", "count": 1, "mean_charge": -1.38, "in_the_perfect_crystal": -1.7}, {"element": "N", "count": 3, "mean_charge": -2.08, "in_the_perfect_crystal": -2.41}]}, "−2": {"guest": 1.21, "atom_that_it_replaces": 3.26, "nearest_neighbours": [{"element": "O", "count": 1, "mean_charge": -1.53, "in_the_perfect_crystal": -1.7}, {"element": "N", "count": 2, "mean_charge": -2.24, "in_the_perfect_crystal": -2.41}]}, "−4": {"guest": 0.71, "atom_that_it_replaces": 3.26, "nearest_neighbours": [{"element": "Si", "count": 1, "mean_charge": 2.32, "in_the_perfect_crystal": 3.26}, {"element": "N", "count": 2, "mean_charge": -2.26, "in_the_perfect_crystal": -2.41}]}}}, "second_code": {"method": "Our DFT code repeated the stable states in r²SCAN as single points on VASP's structures and spins, with its own PAW files and its own energies of the elements. It then searched each for a lower electronic state, with the spin free and the atoms held. The structures, the band edges, any change in a larger supercell and any hydrogen-like estimate are taken from the first calculation, so those aren't checked. For a localised carrier only the closed shell at its structure was repeated, since its energy is taken from that.", "levels_above_valence_band": {"(+1/0)": {"VASP_eV": 0.42, "dft_eV": 0.42, "difference_as_percent_of_the_gap": -0.1}, "(0/−2)": {"VASP_eV": 3.74, "dft_eV": 3.74, "difference_as_percent_of_the_gap": 0.0}, "(−2/−4)": {"VASP_eV": 6.47, "dft_eV": 6.47, "difference_as_percent_of_the_gap": 0.1}}, "formation_energy_from_the_elements_in_mid_gap": {"VASP_eV": 7.43, "dft_eV": 7.33, "difference_as_percent": -1.3}, "search_by_charge": {"0": "It found no state more than 0.05 eV lower.", "−2": "It found no state more than 0.05 eV lower.", "−4": "It found no state more than 0.05 eV lower."}}, "g0w0": {"method": "Our DFT code ran G₀W₀ from r²SCAN, without spin–orbit coupling, on the host's own cell, with a k-mesh of 3×3×3, and on the defect's closed shells, with the supercell's 80 sites and one k-point. A closed shell's quasiparticle gives the level with the atoms held, and our own code corrects that for the cell's size, taking its charge as a point. VASP's energy of the relaxation that follows is added where an electron leaves, and subtracted where one arrives. A level that takes several electrons at once is the mean of its steps. These levels weren't converged in the cell's size or checked against measurements, and a d or f level can depend strongly on the functional from which G₀W₀ starts.", "host's_gap_eV": 7.62, "levels": {"(0/−2)": {"r²SCAN's_level_as_percent_of_HSE06's_gap": 57, "doubt": "Our DFT code warned of this quasiparticle, or it mixes several of r²SCAN's orbitals.", "G₀W₀'s_level_above_its_valence_band_eV": 4.12, "as_percent_of_its_gap": 54, "steps": [{"from_charge": 0, "to_charge": -1, "G₀W₀'s_level_with_the_atoms_held_eV": 5.64, "r²SCAN's_relaxation_energy_in_the_first_supercell_eV": 1.37, "change_in_a_larger_supercell_eV": 0.01}, {"from_charge": -2, "to_charge": -1, "G₀W₀'s_level_with_the_atoms_held_eV": 2.58, "change_in_a_larger_supercell_eV": -0.28}]}, "(−2/−4)": {"r²SCAN's_level_as_percent_of_HSE06's_gap": 98, "G₀W₀'s_level_above_its_valence_band_eV": 7.17, "as_percent_of_its_gap": 94, "steps": [{"from_charge": -2, "to_charge": -3, "G₀W₀'s_level_with_the_atoms_held_eV": 9.04, "r²SCAN's_relaxation_energy_in_the_first_supercell_eV": 1.97, "change_in_a_larger_supercell_eV": 0.39}, {"from_charge": -4, "to_charge": -3, "G₀W₀'s_level_with_the_atoms_held_eV": 5.86, "r²SCAN's_relaxation_energy_in_the_first_supercell_eV": 1.01, "change_in_a_larger_supercell_eV": 0.02}]}}}}, "HSE06": {"method": {"name": "HSE06 supercell at one k-point, with the atoms relaxed from where r²SCAN left them after a search in PBEsol, and corrected for its size, with r²SCAN's changes of energy in a larger supercell of 160 atoms", "program": "Our DFT code, after the semilocal runs in VASP 6.6.1, with our own scripts for the search, the relaxations and the size correction", "known_error": "As it's run here, against 18 measured levels of s and p elements on a site (13 in Si or Ge), this method was 0.08 eV off on average, or 9% of the gap (36% at worst), and mostly too high, where guessing mid-gap is 32% off. That passed our mark. The tests of the method as it's run here weren't blind: the calculation, and our rules for which values count, were refined after results on those cases had been seen, though nothing was fitted to them. It usually binds a localised hole less deeply than the study in r²SCAN does."}, "values": {"stable_charges": null, "transition_levels": null}}, "DD-RSH-CAM": {"method": {"name": "DD-RSH-CAM supercell at one k-point, with the atoms relaxed from where r²SCAN left them after a search in PBEsol, and corrected for its size, with r²SCAN's changes of energy in a larger supercell of 160 atoms", "program": "Our DFT code, after the semilocal runs in VASP 6.6.1, with our own scripts for the search, the relaxations and the size correction", "known_error": "As it's run here, against 16 measured levels of s and p elements on a site (13 in Si or Ge), this method was 0.10 eV off on average, or 10% of the gap (42% at worst), and mostly too high, where guessing mid-gap is 31% off. That passed our mark. It gave no value for 2 more. The tests of the method as it's run here weren't blind: the calculation, and our rules for which values count, were refined after results on those cases had been seen, though nothing was fitted to them. Localised holes have come out over 1 eV too deep, which for Li in MgO is over 150% of the measured depth."}, "values": {"host_band_gap_eV": 8.13, "stable_charges": [4, 1, 0, -2, -4], "further_charges_may_be_stable": true, "transition_levels": [{"charges": "+4/+1", "above_valence_band_eV": 0.37, "below_conduction_band_eV": 7.76}, {"charges": "+1/0", "above_valence_band_eV": 0.86, "below_conduction_band_eV": 7.27}, {"charges": "0/-2", "above_valence_band_eV": 4.92, "below_conduction_band_eV": 3.2}, {"charges": "-2/-4", "above_valence_band_eV": 7.55, "below_conduction_band_eV": 0.58}]}}}, "formation_energy_from_the_elements_in_mid_gap": {"about": "The guest comes from its element at 0 K, and any atom that it replaces returns to its own, so no compound limits their chemical potentials. The Fermi level is in the middle of HSE06's gap, and each method has its own lowest charge there. The elements have r²SCAN's structures and magnetic orders in each method, but for weak moments and moves worth under 0.05 eV, and any change that r²SCAN found in a larger supercell is added in each. Unless it's noted otherwise, the r²SCAN and rev-vdW-DF2 values are VASP's, shifted by our DFT code's difference from it on single points in r²SCAN. The HSE06 value comes from the same code and supercells as its levels, with no dispersion forces. The rev-vdW-DF2 value comes from single points in VASP on r²SCAN's structures and spins, at each charge within 0.5 eV of the lowest in r²SCAN. HSE06's and rev-vdW-DF2's formation energies haven't been checked against measurements.", "r²SCAN": {"program": "VASP, shifted towards our DFT code", "charge": 0, "energy_eV": 7.33}, "HSE06": {"no_value": "It isn't settled in this method."}, "rev-vdW-DF2": {"program": "VASP, shifted towards our DFT code", "charge": 0, "energy_eV": 7.07}, "agreement": {"on_the_sign": "they agree", "spread_eV": 0.26, "spread_as_percent_of_the_mean_size": 4}}, "explaining_quantities": {"about": "These are for the first supercell, and the charges that came out stable, except those whose energy is only an estimate. Each functional relaxes from the last one's structure, and stops once it's predicted to gain under 8 meV more (16 in r²SCAN, after its first step), so distances may be a few hundredths of an Å off its own minimum, or still the last one's. One k-point can split bonds that should be equal, by as much as 6% for a soft centre in a narrow gap, and so a splitting of that size doesn't show a real distortion. A guest's move off its site may be false too. Orbitals are Kohn–Sham ones at the supercell's one k-point, which misses the band edges, and count from that functional's own valence-band top with no correction for the cell's charge, so they aren't transition levels. The nearest atoms needn't all be bonded.", "host_band_edges_on_r²SCAN's_structure_with_the_mean_potentials_aligned": {"r²SCAN": {"valence_band_top_eV": 0.0, "conduction_band_bottom_eV": 5.63}, "HSE06": {"valence_band_top_eV": -0.72, "conduction_band_bottom_eV": 5.9}}, "host_static_permittivity_in_r²SCAN_principal_values": [5.4, 6.1, 6.5], "r²SCAN": {"moments_and_shares": "within VASP's atomic spheres", "nearest_atoms_of_the_replaced_atom_Å": {"O": [1.62], "N": [1.72, 1.72, 1.73]}, "by_charge": {"+1": {"nearest_atoms_Å": {"O": [1.98], "N": [2.02, 2.07, 2.21]}, "guest_off_its_site_Å": 0.43, "largest_move_of_a_host_atom_Å": 0.77, "percent_of_the_trapped_carrier_on_the_guest": 1}, "0": {"nearest_atoms_Å": {"O": [2.0], "N": [2.03, 2.07, 2.08]}, "guest_off_its_site_Å": 0.23, "largest_move_of_a_host_atom_Å": 0.71, "the_cell's_moment_μB": 0, "highest_filled_orbital": {"eV": -0.13, "percent_on_the_guest": 0}, "lowest_empty_orbital": {"eV": 3.43, "percent_on_the_guest": 35}}, "-2": {"nearest_atoms_Å": {"O": [2.13], "N": [2.28, 2.34, 2.75]}, "largest_move_of_a_host_atom_Å": 0.9, "the_cell's_moment_μB": 0, "highest_filled_orbital": {"eV": 1.38, "percent_on_the_guest": 1}, "lowest_empty_orbital": {"eV": 5.88, "percent_on_the_guest": 44}}, "-4": {"nearest_atoms_Å": {"N": [2.32, 2.45], "Si": [2.51], "O": [2.89]}, "guest_off_its_site_Å": 1.64, "largest_move_of_a_host_atom_Å": 1.97, "the_cell's_moment_μB": 0, "highest_filled_orbital": {"eV": 3.21, "percent_on_the_guest": 39}, "lowest_empty_orbital": {"eV": 5.65, "percent_on_the_guest": 60}}}}, "HSE06": {"moments_and_shares": "Hirshfeld's and Voronoi's, in our DFT code", "nearest_atoms_of_the_replaced_atom_Å": {"O": [1.62], "N": [1.72, 1.72, 1.73]}, "by_charge": {"0": {"is_settled": false, "nearest_atoms_Å": {"O": [1.99], "N": [2.04, 2.04, 2.07]}, "guest_off_its_site_Å": 0.21, "largest_move_of_a_host_atom_Å": 0.67, "the_cell's_moment_μB": 0, "highest_filled_orbital": {"eV": -0.15, "percent_on_the_guest": 0}, "lowest_empty_orbital": {"eV": 4.59, "percent_on_the_guest": 32}}, "-2": {"is_settled": false, "nearest_atoms_Å": {"O": [2.13], "N": [2.28, 2.31, 2.73]}, "guest_off_its_site_Å": 1.65, "largest_move_of_a_host_atom_Å": 0.88, "the_cell's_moment_μB": 0, "highest_filled_orbital": {"eV": 1.47, "percent_on_the_guest": 31}, "lowest_empty_orbital": {"eV": 6.81, "percent_on_the_guest": 29}}, "-4": {"is_settled": false, "nearest_atoms_Å": {"N": [2.31, 2.43], "Si": [2.53, 2.9]}, "guest_off_its_site_Å": 1.65, "largest_move_of_a_host_atom_Å": 1.98, "the_cell's_moment_μB": 0, "highest_filled_orbital": {"eV": 3.5, "percent_on_the_guest": 31}, "lowest_empty_orbital": {"eV": 6.59, "percent_on_the_guest": 41}}}}, "DD-RSH-CAM": {"moments_and_shares": "Hirshfeld's and Voronoi's, in our DFT code", "nearest_atoms_of_the_replaced_atom_Å": {"O": [1.61], "N": [1.72, 1.72, 1.73]}, "by_charge": {"+4": {"nearest_atoms_Å": {"O": [2.11, 2.68], "N": [2.81, 2.82]}, "guest_off_its_site_Å": 2.69, "largest_move_of_a_host_atom_Å": 1.79, "the_cell's_moment_μB": 0, "highest_filled_orbital": {"eV": 0.32, "percent_on_the_guest": 21}, "lowest_empty_orbital": {"eV": 5.34, "percent_on_the_guest": 6}}, "+1": {"nearest_atoms_Å": {"O": [1.95], "N": [2.0, 2.04, 2.2]}, "guest_off_its_site_Å": 0.39, "largest_move_of_a_host_atom_Å": 0.72, "the_cell's_moment_μB": 1, "moment_on_the_guest_μB": 0.02, "highest_filled_orbital": {"eV": -0.23, "percent_on_the_guest": 0}, "lowest_empty_orbital": {"eV": 3.19, "percent_on_the_guest": 2}}, "0": {"nearest_atoms_Å": {"O": [1.96], "N": [2.02, 2.04, 2.05]}, "guest_off_its_site_Å": 0.18, "largest_move_of_a_host_atom_Å": 0.64, "the_cell's_moment_μB": 0, "highest_filled_orbital": {"eV": -0.16, "percent_on_the_guest": 0}, "lowest_empty_orbital": {"eV": 6.6, "percent_on_the_guest": 33}}, "-2": {"nearest_atoms_Å": {"O": [2.12], "N": [2.27, 2.29, 2.7]}, "guest_off_its_site_Å": 1.64, "largest_move_of_a_host_atom_Å": 0.83, "the_cell's_moment_μB": 0, "highest_filled_orbital": {"eV": 1.76, "percent_on_the_guest": 36}, "lowest_empty_orbital": {"eV": 8.46, "percent_on_the_guest": 28}}, "-4": {"nearest_atoms_Å": {"N": [2.29, 2.41], "Si": [2.52, 2.93]}, "guest_off_its_site_Å": 1.63, "largest_move_of_a_host_atom_Å": 2.03, "the_cell's_moment_μB": 0, "highest_filled_orbital": {"eV": 3.95, "percent_on_the_guest": 34}, "lowest_empty_orbital": {"eV": 8.26, "percent_on_the_guest": 39}}}}}, "structure": {"host": {"relaxed_in": "r²SCAN", "relaxed_by": "our DFT code", "cell": {"a": 8.885, "b": 5.501, "c": 4.856}, "sites": [["Si", "8b", 0.1768, 0.1507, 0], ["O", "4a", 0, 0.2111, 0.0515], ["N", "8b", 0.2182, 0.1241, 0.6551]], "starting_structure": "a measured one from the Crystallography Open Database"}, "defect_in_r²SCAN": {"supercell_vectors_Å": [[8.885, -5.501, 0.0], [-8.885, -5.501, 0.0], [0.0, -5.501, -9.712]], "the_16_nearest_atoms_from_the_guest_by_charge_Å": {"+1": [["O", -1.75, 0.56, 0.75], ["N", 0.77, -0.46, -1.81], ["N", 1.52, 1.05, 0.94], ["N", 0.57, -1.93, 0.93], ["N", 1.23, 2.29, -1.53], ["Si", 1.71, 0.84, -2.38], ["Si", 1.71, 2.54, 0.13], ["Si", 0.3, -1.98, -2.38], ["Si", -3.12, -0.16, 0.22], ["O", -1.26, -2.15, -1.97], ["Si", 1.71, 0.84, 2.61], ["Si", 0.29, -1.94, 2.65], ["N", 0.72, -0.41, 3.29], ["Si", 1.58, -3.09, 0.09], ["N", -3.25, -0.36, -1.48], ["N", -3.2, -1.73, 0.91]], "0": [["O", -1.78, 0.76, 0.53], ["N", 0.6, -0.27, -1.92], ["N", 1.46, 1.21, 0.83], ["N", 0.36, -1.87, 0.83], ["Si", 0.2, -1.81, -2.48], ["Si", 0.17, -1.81, 2.5], ["Si", 1.58, 1.0, -2.47], ["Si", 1.62, 0.99, 2.5], ["Si", 1.61, 2.7, 0.02], ["Si", -3.16, 0.01, 0.1], ["N", 1.15, 2.47, -1.65], ["Si", 1.44, -2.91, 0.02], ["O", -1.37, -2.04, -2.12], ["N", 0.62, -0.26, 3.17], ["N", 1.08, -3.05, -1.67], ["N", -3.26, -1.56, 0.82]], "-2": [["O", -1.01, -1.13, 1.49], ["N", 1.25, -1.27, -1.43], ["N", 2.0, 0.13, 1.2], ["N", 1.97, 1.44, -1.27], ["Si", -2.38, -1.37, 0.69], ["Si", 2.35, 1.57, 0.45], ["O", -0.57, 2.32, -1.78], ["Si", 2.28, -0.13, -2.03], ["N", -2.56, -1.46, -1.07], ["N", 1.19, -2.83, 1.18], ["N", 1.36, 2.79, 1.19], ["Si", 1.01, 2.66, -2.01], ["N", -3.07, 1.3, -1.15], ["Si", 0.99, -2.83, -1.96], ["Si", 2.25, -0.13, 2.82], ["N", -3.39, -0.08, 1.26]], "-4": [["N", 1.23, -1.18, -1.58], ["N", 2.2, 0.1, 1.07], ["Si", -2.09, -1.31, 0.45], ["O", -1.57, -1.0, 2.21], ["Si", 2.45, 1.55, 0.31], ["N", 2.14, 1.5, -1.43], ["O", -0.46, 2.31, -1.93], ["Si", 2.34, -0.09, -2.15], ["N", 1.22, -2.76, 1.05], ["N", -2.69, -1.53, -1.35], ["N", 1.55, 2.84, 1.05], ["N", -3.33, -0.11, 0.95], ["N", -2.99, 1.27, -1.34], ["Si", 1.0, -2.74, -2.11], ["Si", 2.4, -0.11, 2.69], ["Si", 1.12, 2.68, -2.14]]}}}, "notes": {"on all the methods": ["Charges from +4 to −4 were calculated, in a supercell of 80 atoms whose images lie 10.4 Å apart. There, at one mean-value k-point, away from Γ, VASP relaxed 126 defect structures with PBEsol, and then, with r²SCAN, the best at each charge that the defect held. A relaxation stops, often at its first step in the second functional, once it is predicted to gain under 4 meV more in the first or 8 meV in the second (16 after its first step), and that gain is counted. One that runs out of steps may have up to 50 meV left. The size correction (after Kumagai and Oba) uses a static permittivity of 5.4 to 6.5 by axis. Of the structures in PBEsol, 44 began from random distortions, at charges of 0, −1, −2, −3 and −4. Where PBEsol left other forms near the best there, the lowest few were relaxed in r²SCAN too. Last, twelve in PBEsol began from the best structure of a nearby charge. That stage found no clearly lower state that is counted. Since the first supercell's size can decide between close structures, four more of them, at charges of −2, −3 and −4, were relaxed in r²SCAN in a larger one too. So was one that came of relaxing a winner's structure at a nearby charge in the first supercell, at a charge of −4. For the charge −2 such a structure lies 0.25 eV (4% of HSE06's gap) below the earlier choice there, and 0.02 eV above it in the first supercell. It takes that one's place in both cells. A structure that was replaced didn't go on to the hybrids, in which it could be the lower.", "An electron that might trap itself beside it wasn't sought.", "Every value leaves out spin–orbit coupling, which in r²SCAN hardly changes the host's gap.", "The host was relaxed with its symmetry kept. On a coarser k-mesh that both codes took, VASP's gap with the supercell's PAW files differs from our DFT code's in HSE06 by +0.005 eV (+0.1%), and in DD-RSH-CAM by +0.015 eV (+0.2%).", "DD-RSH-CAM's share of exact exchange comes from the electronic permittivity in r²SCAN, and wasn't made self-consistent. Fitted to the screening in the random-phase approximation on r²SCAN's bands, its inverse range is 1.41 Å⁻¹.", "The search can still miss a lower structure. In 91 settled defects of a random sample, twelve further random starting structures at each charge that they held lowered the least energy at some Fermi level by over 0.1 eV in 11, in r²SCAN's first supercell. The median of those falls was 0.4 eV (17% of the gap), and the largest 1.9 eV. Counting unstable charges too, 27 of 424 states fell by over 0.1 eV. This record's values include no such further random structures.", "To scale any error here, 0.1 eV is 1.5% of this crystal's gap in HSE06. The tests and other runs of ours that the methods' notes cite mostly used earlier builds of the programs."], "on r²SCAN": ["Aligned by the mean electrostatic potential, HSE06's valence-band top lies 0.72 eV below r²SCAN's, and its conduction-band bottom 0.27 eV above r²SCAN's, whose gap is 5.63 eV with the supercell's settings. Unless it is said below, a deep level stays put while those edges move, so its depth changes by that edge's shift.", "With r²SCAN, VASP also relaxed the states that are stable or nearly so in a larger supercell, of 160 atoms whose images lie 13.2 Å apart, and corrected them likewise. That changed their energies by −0.06 eV at +1 with the hole trapped, −0.08 eV at 0, −0.07 eV at −1, −0.35 eV at −2, +0.05 eV at −3 and +0.07 eV at −4. The results include those changes, while the structures are the first cell's. Any other charge takes the change of the nearest one that was repeated without a trapped carrier, or of that one's earlier structure where the larger cell chose another. Counting from the valence-band top, and with the structures that the larger cell chose, the first cell alone gave (+1/0) at 0.45 eV; (0/−1) at 3.77 eV; (−1/−2) at 3.97 eV; (−2/−3) at 6.22 eV; (−3/−4) at 6.30 eV. A still larger cell might move (0/−2) and (−2/−4) by up to as much again, either way.", "At the level (+1/0) the hole is localised on a single N (one with 1 Pb and 2 Si neighbours). Its energy is taken from the orbital that it empties, in the distorted cell with that orbital filled, since r²SCAN would spread it out, and moves with the valence-band top from r²SCAN to HSE06. The level (0/−2) takes more than one electron at once, but there the charge −1 lies 0.05 eV higher, so near that a negative U isn't shown. The level (−2/−4) takes more than one electron at once (negative U), and there the charge −3 lies 0.15 eV higher.", "At a charge of 0, it has 1 O at 2.00 Å and 3 N at 2.03 to 2.08 Å, where Si had 1 O at 1.62 Å and 3 N at 1.72 Å, and one O atom has moved 0.7 Å away from the defect's site. At a charge of −2, it has 1 O at 2.13 Å and 2 N at 2.28 to 2.34 Å, where Si had 1 O at 1.62 Å and 3 N at 1.72 Å (of which 1 N is now 3.29 Å away), and lies 1.7 Å off the site, and one O atom has moved 0.9 Å away from the defect's site. At a charge of −4, it has 2 N at 2.32 to 2.45 Å and 1 Si at 2.51 Å, where Si had 1 O at 1.62 Å and 3 N at 1.72 Å (of which 1 O is now 2.89 Å away and 1 N is now 3.20 Å away), and lies 1.6 Å off the site, and one O atom has moved 2.0 Å away from the defect's site. At a charge of +1 the defect has the localised hole. 71% of its orbital is on one N. The N's 2 bonds to Si, of 1.69 Å, lengthen by 0.06 Å, and its bond to Pb, of 2.08 Å, lengthens by 0.14 Å.", "At a charge of −2 the defect can capture a hole from the valence-band top, which frees 3.69 eV. The atoms then move, by 18.2 amu^½ Å in mass-weighted distance, and give 1.49 eV to phonons, so the emission peaks at 2.20 eV. That relaxation includes its change of −0.17 eV from the first supercell to the larger one in r²SCAN, since that cell changed the two charges' energies unequally. The motion and its forces are only those within the cell. By the forces that set off that motion, the phonons' mean energy is 39 meV. That makes the band 0.57 eV wide at half its height in the cold, and 0.71 eV at 300 K. The two states' parabolas cross 0.81 eV up, which is the classical barrier to capture without light. Any error in HSE06's gap passes into these energies. This capture is at the level (−1/−2), 3.69 eV above the valence-band top and 2.92 eV below the conduction-band bottom. That isn't among the levels above, since the state at a charge of −1 misses being stable by 0.05 eV where it comes nearest. In that state, with one unpaired electron and 80% of the atoms' spin on one O, one Pb and one N, it has 3 N at 2.15 to 2.20 Å and 1 O at 2.17 Å, where Si had 1 O at 1.62 Å and 3 N at 1.72 Å, and lies 0.5 Å off the site, and one O atom has moved 1.0 Å away from the defect's site. Stiff modes rule the phonons' mean energy, and far softer ones the atoms' motion, so that Huang–Rhys factor can't be trusted. The hole is taken from its band's edge, though by this method it first traps itself in this crystal, by 0.26 eV, which would lower the zero-phonon line by as much. In our tests of an earlier version of this method in GaN, emission peaks were 0.15 to 0.9 eV too low, or 4 to 26% of its gap.", "Spin–orbit coupling is left out, and could move a level in the 6p shell of Pb by half an eV or more, though hardly one in its 6s shell. That near the conduction-band bottom, and at so high a charge, (−2/−4) may not lie in the gap at all, given the error of the correction for the cell's size. The search stops at a charge of −4, though the defect may have room for more electrons. So a level may be missing, and the formation energy too high where the Fermi level is high.", "By this method a hole also traps itself in the perfect crystal, by 0.26 eV, so no more than the rest of its depth binds it to the defect.", "N₂ and O₂ are taken as no richer than at 1000 K and 1 bar, and all else is at 0 K. With the Fermi level less than 0.10 eV below the conduction-band bottom its energy is below zero, so it would form until it had pushed the Fermi level back.", "The supercell's shape and volume were held, and the strain around this Pb reaches its images, so the formation energies may be too high or too low.", "The size correction reaches 3.7 eV in the first supercell, so the energy at a charge of −3 and −4 is less sure. The level (−2/−4) lies inside r²SCAN's own conduction band, and would leave the gap if it moved with that edge to HSE06's. By this method, the last electron at a charge of −4 is bound hardly more deeply, if at all, than one that traps itself in the perfect crystal, which gains perhaps 0.17 eV with its self-interaction avoided. So it may belong or pass to the host, and that charge may not be stable. HSE06 often makes so wide a gap too narrow, by a few tenths of an eV or, in the widest, by over 2 eV, so levels may lie further from one edge or both than is given, and one just inside the true gap may be missed. The edges' error also passes into the formation energies of charged states, and of those with a shallow or localised carrier.", "The chemical potentials rest on energies at 0 K in r²SCAN, by our DFT code, of the elements, the host and any competing phases, each relaxed within its symmetry and searched for lower magnetic states in small cells. Those phases were picked from lists of known and predicted crystals by earlier calculations and learned potentials' estimates, so one may have been missed. Unmeasured cells that seem to be only the host with a little of the guest weren't counted.", "Only the nearest neighbours are listed, so longer bonds may be left out."], "on HSE06": ["Our DFT code then relaxed the perfect cell and ten of the defect's structures in HSE06, on the same lattice. The perfect cell's atoms hardly moved. The valence-band top and the gap of 6.60 eV are HSE06's by our DFT code for the crystal's own cell, whose atoms were relaxed likewise, but on a k-mesh and with its symmetry kept. That narrowed the gap by 0.02 eV.", "At each structure's end our DFT code searched for a lower electronic state, with the net spin free. The atoms were held in that search, so it can miss a state that is lower only once they have moved. At a charge of +2 the state that counts is that search's, with opposed moments and no net spin, and lies 0.04 eV below the state with two unpaired electrons from which the search began, which is part of its gain on relaxing.", "With r²SCAN, VASP also relaxed the states that are stable or nearly so in a larger supercell, of 160 atoms whose images lie 13.2 Å apart, and corrected them likewise. That changed their energies by −0.06 eV at +1, −0.08 eV at 0, −0.07 eV at −1, −0.35 eV at −2, +0.05 eV at −3 and +0.07 eV at −4. HSE06 wasn't run in that cell, and its energies at those charges are given the same changes. A still larger cell might move a level by up to as much again, either way. Any other charge takes the change of the nearest one that was repeated without a trapped carrier, or of that one's earlier structure where the larger cell chose another. Where its own hole is spread and not trapped, that state takes the change of the one without it.", "Its levels in HSE06 aren't settled, since the study in r²SCAN, with self-interaction taken out, traps a hole on it, and the hybrid binds it less than that study does, and by under 0.6 eV if at all, starting from a structure from that study.", "Counting from the valence-band top, the study from r²SCAN's energies, in HSE06's gap of 6.62 eV on r²SCAN's structure, has (+1/0) at 0.42 eV; (0/−2) at 3.74 eV; (−2/−4) at 6.47 eV. That study's energy at a charge of +1 isn't plain r²SCAN's, whose self-interaction tends to spread a carrier. The trapped hole's energy is taken from its orbital, as calculated in the same structure without that carrier.", "These further numbers aren't settled. By HSE06's own states, at +4, +3, +2, +1, 0, −1, −2, −3 and −4, (+1/0) lies 0.16 eV inside the valence band, (0/−2) lies 2.83 eV below the conduction-band bottom and (−2/−4) lies 0.22 eV below the conduction-band bottom."], "on DD-RSH-CAM": ["Our DFT code then relaxed the perfect cell and ten of the defect's structures in DD-RSH-CAM, on the same lattice. The perfect cell's atoms moved by up to 0.09 Å, which gained 0.27 eV, and the defect's structures were given the same moves beforehand. The valence-band top and the gap of 8.13 eV are DD-RSH-CAM's by our DFT code for the crystal's own cell, whose atoms were relaxed likewise, but on a k-mesh and with its symmetry kept. That narrowed the gap by 0.09 eV. DD-RSH-CAM's share of exact exchange falls from 100% at short range to 31% at long range, which is the inverse of the crystal's electronic permittivity, and is half way between at 0.3 Å.", "At each structure's end our DFT code searched for a lower electronic state, with the net spin free. The atoms were held in that search, so it can miss a state that is lower only once they have moved. For the states that count it found none more than 0.03 eV lower.", "With r²SCAN, VASP also relaxed the states that are stable or nearly so in a larger supercell, of 160 atoms whose images lie 13.2 Å apart, and corrected them likewise. That changed their energies by −0.06 eV at +1, −0.08 eV at 0, −0.07 eV at −1, −0.35 eV at −2, +0.05 eV at −3 and +0.07 eV at −4. DD-RSH-CAM wasn't run in that cell, and its energies at those charges are given the same changes. A still larger cell might move a level by up to as much again, either way. Any other charge takes the change of the nearest one that was repeated without a trapped carrier, or of that one's earlier structure where the larger cell chose another. Where its own hole is spread and not trapped, that state takes the change of the one without it.", "As the Fermi level rises through the gap, the defect's charge goes from +4 to +1, then 0, then −2, then −4. (+4/+1) lies 0.37 eV above the valence-band top and 7.76 eV below the conduction-band bottom. It takes more than one electron at once (negative U), and there the charge +3 lies 0.79 eV higher and +2 lies 0.54 eV higher. (+1/0) lies 0.86 eV above the valence-band top and 7.27 eV below the conduction-band bottom. (0/−2) lies 4.92 eV above the valence-band top and 3.20 eV below the conduction-band bottom. It takes more than one electron at once (negative U), and there the charge −1 lies 0.13 eV higher. (−2/−4) lies 7.55 eV above the valence-band top and 0.58 eV below the conduction-band bottom. It takes more than one electron at once (negative U), and there the charge −3 lies 0.22 eV higher.", "Counting from the valence-band top, the study from r²SCAN's energies, in HSE06's gap of 6.6 eV, has (+1/0) at 0.42 eV; (0/−2) at 3.74 eV; (−2/−4) at 6.47 eV. That puts (+1/0) 6.19 eV, (0/−2) 2.88 eV and (−2/−4) 0.15 eV below HSE06's conduction-band bottom. That study's energy at a charge of +1 isn't plain r²SCAN's, whose self-interaction tends to spread a carrier. The trapped hole's energy is taken from its orbital, as calculated in the same structure without that carrier.", "At a charge of 0, it has 1 O at 1.96 Å and 3 N at 2.02 to 2.05 Å, where Si had 1 O at 1.61 Å and 3 N at 1.72 Å. At a charge of +1, with one unpaired electron and 76% of the atoms' spin on one N, it has 1 O at 1.95 Å and 3 N at 2.00 to 2.20 Å, where Si had 1 O at 1.61 Å and 3 N at 1.72 Å, and lies 0.4 Å off the site, and one O atom has moved 0.7 Å away from the defect's site. At a charge of −2, it has 1 O at 2.12 Å and 2 N at 2.28 Å, where Si had 1 O at 1.61 Å and 3 N at 1.72 Å (of which 1 N is now 3.30 Å away), and lies 1.6 Å off the site, and one O atom has moved 0.8 Å away from the defect's site. At a charge of +4, it has 1 O at 2.11 Å, where Si had 1 O at 1.61 Å and 3 N at 1.72 Å (of which 3 N are now 2.85 to 3.47 Å away), and lies 2.7 Å off the site, and one N atom has moved 1.8 Å off its site, and two N have formed a bond of 1.30 Å. At a charge of −4, it has 2 N at 2.29 to 2.41 Å and 1 Si at 2.52 Å, where Si had 1 O at 1.61 Å and 3 N at 1.72 Å (of which 1 O is now 2.96 Å away and 1 N is now 3.25 Å away), and lies 1.6 Å off the site, and one O atom has moved 2.0 Å away from the defect's site.", "The defect's own relaxation in DD-RSH-CAM gained 0.21 eV at +4, 0.18 eV at +3, 0.32 eV at +2, 0.06 eV at +1, 0.05 eV at 0, 0.08 eV at −1, 0.09 eV at −2, 0.16 eV at −3 and 0.25 eV at −4. With self-interaction taken out, the study in r²SCAN traps a hole 0.42 eV from the valence-band top, at a charge of +1. Methods can differ by half an eV or more on such a carrier, even on one structure.", "The following capture's numbers are only for information, and aren't settled, since one of its two states isn't counted as stable. At a charge of −2 the defect can capture a hole from the valence-band top, which frees 4.79 eV. The atoms then move, by 17.5 amu^½ Å in mass-weighted distance, and give 1.92 eV to phonons, so the emission peaks at 2.87 eV. That relaxation includes its change of −0.17 eV from the first supercell to the larger one in r²SCAN, since that cell changed the two charges' energies unequally. Of the first supercell's 2.09 eV, 0.30 eV is the correction for the cell's size, mostly for the ions' polarisation beyond it. The motion and its forces are only those within the cell. By the forces that set off that motion, the phonons' mean energy is 45 meV, and so the Huang–Rhys factor is 43. That makes the band 0.69 eV wide at half its height in the cold, and 0.83 eV at 300 K. The two states' parabolas cross 1.1 eV up, which is the classical barrier to capture without light. Any error in DD-RSH-CAM's gap passes into these energies. This capture is at the level (−1/−2), 4.79 eV above the valence-band top and 3.34 eV below the conduction-band bottom. That isn't among the levels above, since the state at a charge of −1 misses being stable by 0.13 eV where it comes nearest. In that state, with one unpaired electron and 78% of the atoms' spin on one Pb, one O and one N, it has 1 O at 2.11 Å and 3 N at 2.14 to 2.18 Å, where Si had 1 O at 1.61 Å and 3 N at 1.72 Å, and lies 0.5 Å off the site, and one O atom has moved 1.0 Å away from the defect's site.", "Spin–orbit coupling is left out, and could move a level in the 6p shell of Pb by half an eV or more, though hardly one in its 6s shell. The search stops at a charge of −4, though the defect may have room for more electrons. So a level may be missing where the Fermi level is high.", "In the study in r²SCAN, the last electron at a charge of −4 is bound hardly more deeply, if at all, than one that traps itself in the perfect crystal, which gains perhaps 0.17 eV with its self-interaction avoided. So it may belong or pass to the host, and that charge may not be stable. In our tests on oxides of Zn, Cd or main-group metals, DD-RSH-CAM's gap was usually wider than the measured one, in nine of them by 0.7 eV on average. So this gap may be too wide, and levels may lie nearer one edge or both than is given.", "The search can miss holes that are trapped on separate anions, and the hybrid was given a further start for them only where its notes say so, on one choice of atoms. So a state with several holes may lie lower than any here, by some tenths of an eV or more, which would move or add levels on the valence band's side.", "At a charge of +4 it has moved so far that it is really an interstitial beside a vacancy.", "This Pb has no valence electron left to give once the defect's charge is 0, so at +4 the further holes are on the host's atoms.", "Only the nearest neighbours are listed, so longer bonds may be left out."]}, "run_times": ["HSE06 single point, with a search for lower states, in our DFT code (80 atoms): 199 s on 8 vCPUs (AMD EPYC).", "HSE06 relaxation, with a search for lower states, in our DFT code, 2 runs (80 atoms): 94 to 788 s each on 8 vCPUs (AMD EPYC, Intel Xeon).", "HSE06 band edges of the host in our DFT code (10 atoms): 11 s on 16 vCPUs (AMD EPYC).", "HSE06 relaxation of the host's own cell in our DFT code (10 atoms): 100 s on 8 vCPUs (Intel Xeon).", "HSE06 band edges of the host in our DFT code (10 atoms): 27 s on 8 vCPUs (Intel Xeon).", "HSE06 relaxation, with a search for lower states, in our DFT code, 9 runs (80 atoms): 13 to 35 s each on one H200.", "DD-RSH-CAM single point, with a search for lower states, in our DFT code, 2 runs (80 atoms): 254 to 1,363 s each on 8 vCPUs (AMD EPYC, Intel Xeon).", "DD-RSH-CAM relaxation, with a search for lower states, in our DFT code, 2 runs (80 atoms): 207 to 466 s each on 8 vCPUs (AMD EPYC).", "DD-RSH-CAM band edges of the host in our DFT code (10 atoms): 16 s on 16 vCPUs (AMD EPYC).", "DD-RSH-CAM relaxation of the host's own cell in our DFT code (10 atoms): 52 s on 8 vCPUs (AMD EPYC).", "DD-RSH-CAM band edges of the host in our DFT code (10 atoms): 79 s on 8 vCPUs (Intel Xeon).", "DD-RSH-CAM relaxation, with a search for lower states, in our DFT code, 9 runs (80 atoms): 20 to 46 s each on one H200.", "r²SCAN single point, with a search for lower states, in our DFT code, 5 runs (80 atoms): 33 to 87 s each on 8 vCPUs (AMD EPYC, Intel Xeon).", "r²SCAN single point of a reference in our DFT code, 2 runs (1 to 2 atoms): 3 to 4 s each on 8 vCPUs (AMD EPYC).", "G₀W₀ of the host in our DFT code (10 atoms): 10 s on 16 vCPUs (AMD EPYC).", "G₀W₀ of a doped supercell in our DFT code, 3 runs (80 atoms): 57 to 145 s each on 16 vCPUs (AMD EPYC, Intel Xeon)."]}